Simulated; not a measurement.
{"formula": "Cu2ZnSiTe2S2", "space_group": "Fmm2", "property": "spin–orbit splittings at the band edges", "method": {"name": "r²SCAN with spin–orbit coupling", "program": "dft", "known_error": "In our tests on 11 semiconductors with no atom heavier than tellurium, r²SCAN's split-off energies were typically 5% under the measured ones (in Carrier and Wei, arXiv:cond-mat/0403409), while its gaps are usually too narrow, and its spin splittings have had only one test against measurement (Sakano et al., arXiv:1205.3005)."}, "notes": ["The bands, and so the gap, were made self-consistent with spin–orbit coupling, with no atom moved.", "Coordinates of k are in the reciprocal axes of the conventional cell.", "The remaining notes are on the crystal's structure and ground state.", "r²SCAN puts Cu's and Ag's filled d levels too high, so such a compound's gap is typically 0.6 to 1.1 eV too narrow, and can close."], "caution": "Some of these results are doubtful; see the notes after them.", "values": {"r²SCAN_gap_without_the_coupling_eV": 0.42, "r²SCAN_gap_with_the_coupling_eV": 0.42, "valence_top_at": "near k = (0.99, 0.02, 0.01)", "conduction_bottom_at": "near k = (0.99, 0.02, 0.01)", "valence_spin_splitting_meV": 7, "valence_spin_splitting_coefficient_α_eV_Å": 0.32, "conduction_spin_splitting_meV": 0, "conduction_spin_splitting_coefficient_α_eV_Å": 0.2}, "structure": {"cell": {"a": 7.853, "b": 8.047, "c": 11.154}, "sites": [["Cu", "8b", 0.25, 0.25, 0], ["Zn", "4a", 0, 0, 0.2111], ["Si", "4a", 0, 0, 0.7118], ["Te", "8c", 0, 0.2424, 0.852], ["S", "8d", 0.2293, 0, 0.5991]], "relaxed_in": "r²SCAN", "starting_structure": "a calculated one from the Open Quantum Materials Database"}, "ground_state": {"method": "r²SCAN", "program": "dft", "energy_above_hull_meV_per_atom": 81, "magnetic_order": "none"}, "notes_on_the_results": {"notes": ["r²SCAN's gap with the coupling, 0.42 eV, is well under HSE06's with spin–orbit coupling, 0.95, which can make the spin splittings many times too large.", "Without the coupling, neither edge is a threefold level that lies clear of the other bands, so no split-off energy is given.", "Spins at the valence edge: the band's two branches lie 6.8 meV apart. The edge lies 0.018 Å⁻¹ from the zone-boundary point k = (1, 0, 0), where time reversal makes them meet, and 1.7 meV higher than the band there. Near that point they part by 2αk, with a linear coefficient α of 0.32 eV Å along [1 0 0], 0.18 along [0 1 0], and next to nothing at right angles to both. The edge's offset is partly in a direction with less splitting, and parts the levels only as 0.011 Å⁻¹ would at the largest α. The spins circle round the point at right angles to k, in Rashba's pattern. Their component along any one axis makes up at most 78% of their squared length, with each direction of k weighted by its splitting squared. Rashba's pattern makes up 91% of the spins' squared length, with the same weights.", "Spins at the conduction edge: the band's two branches lie within 1 meV of each other. Near the zone-boundary point k = (1, 0, 0) they part by 2αk, with a linear coefficient α of 0.20 eV Å along [0 1 0] and next to nothing across it. The spins keep mostly to one axis, along [1 0 0]. Their component along it makes up 100% of their squared length, with each direction of k weighted by its splitting squared. Rashba's pattern makes up 49% of the spins' squared length, with the same weights."]}, "run_times": {"this_property": ["r²SCAN+SOC single point with band energies (8 atoms, 96 k-points, with a search for the band edges over many further k-points): 46 s on 16 vCPUs (AMD EPYC)."]}}